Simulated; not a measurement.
{"formula": "Dy4Rh7Ge6", "space_group": "Im-3m", "property": "relaxed structure and formation energy", "method": {"name": "r²SCAN", "program": "our DFT code", "known_error": "On compounds of trivalent lanthanides with 4f in the core in our tests, it missed measured volumes by 1.5% and five formation enthalpies by 0.1 eV per atom on average. Its competing phases and elements may have used any of our builds. Put on one zero, their energies agreed within 0.13 meV per atom in nine of ten, but about one magnetic run in fifty ended in another state."}, "notes": ["A learned potential took the relaxation's first steps, and DFT finished it. No distortion of lower symmetry was looked for, except any that an order of spins or orbitals brings, so the crystal may be unstable against one.", "The hull is built from a list of measured and predicted phases of these elements, in the same method. Most of those were relaxed by a learned potential and then loosely by DFT, which in a few left the potential's cell as it was.", "The states at the Fermi level are averaged over about 0.1 eV.", "A label such as Rh1 counts that element's sites, in the structure's order.", "The formation energy is relative to hcp Dy (taken without spin, though weak 5d moments would lower that metal by about 20 meV per atom in r²SCAN with 4f frozen), fcc Rh and diamond Ge.", "Our list of phases has no other structure of this formula, so none was compared.", "Dy is calculated as trivalent, with its 4f electrons held in the core, so their moment and levels are left out. Its PAW file is pslibrary's, regenerated with an added f projector that was set by agreement with VASP.", "Holding 4f in the core leaves false steps in formation energy from one lanthanide to the next. The energy above the hull mostly cancels these steps. A frozen 4f shell overstates the lanthanides' contraction."], "structure": {"cell": {"a": 8.34}, "sites": [["Dy", "8c", 0.25, 0.25, 0.25], ["Rh", "2a", 0, 0, 0], ["Rh", "12d", 0.25, 0, 0.5], ["Ge", "12e", 0.3226, 0, 0]], "relaxed_in": "r²SCAN", "before_relaxation": {"source": "a calculated one from the Materials Project", "space_group": "Im-3m", "cell": {"a": 8.345}, "sites": [["Dy", "8c", 0.25, 0.25, 0.25], ["Rh", "2a", 0, 0, 0], ["Rh", "12d", 0.25, 0, 0.5], ["Ge", "12e", 0.3226, 0, 0]]}}, "values": {"formation_energy_eV_per_atom": -1.021, "energy_above_hull_meV_per_atom": 0, "band_gap_eV": 0.0, "states_at_fermi_level_per_eV_per_atom": 0.52, "unenhanced_sommerfeld_coefficient_mJ_per_K2_per_mol_of_atoms": 1.22, "density_g_per_cm3": 10.34, "volume_Å3_per_atom": 17.06, "magnetic_order_without_4f_moments": "none", "dimensions_of_bonding": 3, "is_polar": false, "nearest_neighbours_Å": {"Rh–Ge": 2.56, "Dy–Rh": 2.95}, "neighbours": {"Dy": "6 Rh at 2.95 Å and 6 Ge at 3.01 Å [distorted cuboctahedron]", "Rh1": "6 Ge at 2.69 Å [octahedron]", "Rh2": "4 Ge at 2.56 Å, 4 Dy at 2.95 Å and 4 Rh at 2.95 Å", "Ge": "5 Rh (4 at 2.56 and 1 at 2.69 Å), 1 Ge at 2.96 Å and 4 Dy at 3.01 Å"}, "lowest_mixture_of_other_formulas": [{"formula": "DyRh2Ge2", "space_group": "I4/mmm", "share_of_atoms": 0.49, "formation_energy_eV_per_atom": -0.959, "structure_is_from": "the Materials Project"}, {"formula": "Dy3Rh7Ge4", "space_group": "C2/m", "share_of_atoms": 0.275, "formation_energy_eV_per_atom": -0.939, "structure_is_from": "Alexandria"}, {"formula": "DyRhGe", "space_group": "Pnma", "share_of_atoms": 0.235, "formation_energy_eV_per_atom": -1.068, "structure_is_from": "the Materials Project"}], "energy_above_that_mixture_meV_per_atom": -41}, "notes_on_the_results": {"notes": ["The relaxed crystal is itself among the listed phases, one from the Materials Project, and the Materials Project or the COD lists a sample in its space group.", "No lower state came from starting with parallel spins."]}, "run_times": {"relaxation_and_ground_state": ["The learned potential PET-OMat, first guess at the structure, which DFT may not use (17 atoms): 11 s on 4 vCPUs (AMD EPYC).", "Our DFT code, r²SCAN single point, 5 runs (17 atoms): from 9 s (5×5×5 k-mesh, light settings) to 18 s (32 k-points, spin-polarised) on 4 vCPUs (AMD EPYC), summing to 72 s.", "Our DFT code, r²SCAN relaxation (17 atoms, 5×5×5 k-mesh, 4 steps): 7 s on 16 vCPUs (AMD EPYC).", "Our DFT code, r²SCAN single point with band energies (17 atoms, 6×6×6 k-mesh, bands at 47 k-points): 10 s on 16 vCPUs (AMD EPYC).", "Together these used 10 vCPU-minutes."]}}